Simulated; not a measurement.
{"formula": "La3MgZn8", "space_group": "R3m", "property": "plasma frequency and Fermi velocity", "method": {"name": "r²SCAN", "program": "The DFT code and BoltzTraP2 26.3.1", "known_error": "In our tests on 28 metals, its plasma frequencies missed the measured ones by 13% in the median and were mostly too high, most of all in the magnets Fe and FeSn, at 1.7 and 2.6 times the measured."}, "notes": ["BoltzTraP2 interpolated the bands from 663 irreducible k-points. The sums over the Fermi surface are at 300 K, without spin–orbit coupling. The plasma frequency is Drude's, unscreened. All electrons are taken to have one mean free path λ, which isn't calculated. Correlations that make electrons heavier are left out."], "structure": {"cell": {"a": 5.534, "c": 27.227}, "sites": [["La", "3a", 0, 0, 0], ["La", "3a", 0, 0, 0.1254], ["La", "3a", 0, 0, 0.5029], ["Mg", "3a", 0, 0, 0.6281], ["Zn", "3a", 0, 0, 0.3145], ["Zn", "3a", 0, 0, 0.8131], ["Zn", "9b", 0.1646, 0.8354, 0.8983], ["Zn", "9b", 0.1671, 0.8329, 0.3955]], "relaxed_in": "r²SCAN", "starting_structure": "a calculated one from the Alexandria database"}, "values": {"plasma_frequency_eV": 3.21, "rms_fermi_velocity_1e5_m_per_s": 4.46, "resistivity_times_mean_free_path_1e-16_ohm_m2": 22.9, "lowest_plasma_frequency_eV": 2.61, "highest_plasma_frequency_eV": 3.47, "resistivity_times_mean_free_path_along_best_axis_1e-16_ohm_m2": 19.5, "resistivity_times_mean_free_path_along_worst_axis_1e-16_ohm_m2": 35.4}, "ground_state": {"method": "r²SCAN", "program": "dft", "energy_above_hull_meV_per_atom": 83, "magnetic_order": "none"}, "notes_on_the_results": {"notes": ["The plasma frequency is 3.47 eV in the ab plane and 2.61 along c, with a root mean square of 3.21. On their own k-mesh, these sums have 0.40 states per eV and atom at the Fermi level.", "The resistivity times λ is 19.5 × 10⁻¹⁶ Ω m² in the ab plane and 35.4 along c, with a harmonic mean of 22.9."]}, "run_times": {"this_property": ["r²SCAN single point with band energies (12 atoms, 196 k-points, bands at 42 k-points): 35 s on 4 vCPUs (Intel Xeon).", "r²SCAN single point with band energies, 6 runs (12 atoms, 196 k-points): from 9 s (bands at 98 k-points) to 41 s (bands at 320 k-points) on 16 vCPUs, summing to 3.2 min.", "BoltzTraP2, band interpolation and Boltzmann transport, 4 runs (12 atoms, 7 bands): from 3 s (42 irreducible k-points) to 4 s (663 irreducible k-points) on 4 vCPUs (Intel Xeon), summing to 14 s.", "Together these used 54 vCPU-minutes."]}}